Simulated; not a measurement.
{"what": "the Se 3d, N 1s and Si 2p XPS lines at a defect", "defect": "a dangling bond on N, backed by two Si", "passivant": "Se in place of the N", "place": "6.0 Å into the amorphous Si₃N₄ from interface 2, Si₃N₄ under SiO₂", "stack": "SiO₂ on Si₃N₄", "series": ["XPS lines: Se in place of the N on the dangling bonds in a stack of SiO₂ on Si₃N₄"], "model": "The clean cell has 264 atoms and is 11.3 × 11.3 Å in the plane. It repeats 14 Å of amorphous Si₃N₄ and 12 Å of amorphous SiO₂, with no vacuum. The two glasses are one small, fully bonded network, of about 2.8 g/cm³ in the nitride and 2.3 in the oxide. 7% of the nitride's atoms are H, which its band edges and permittivity leave out. The cell is one of 48 networks that were annealed by switching bonds under a model of springs, with 11 H atoms on chosen sorts of site. The learned potential PET-MAD relaxed the lowest, and r²SCAN chose among eight for a low energy, a clean gap and a usual density. The cell was aged until 47 anneals and pushes with PET-MAD proposed nothing that r²SCAN put 0.01 eV lower. r²SCAN then relaxed its atoms and its period. A real interface has many local structures, and this is only one.", "method": "XPS binding energies by ΔSCF in VASP 6.6.1, with plane waves to 420 eV and PAW potentials, in the screened hybrid HSE06, the meta-GGA r²SCAN and the GGA PBEsol, each self-consistent. A binding energy is the total energy with one core electron taken from one atom, less the ground state's, with the atoms held. The valence electrons relax about the hole. The hole is spherical and has no spin, and the other core electrons are frozen, so there are no multiplets, spin–orbit splittings, satellites or widths. The structures were relaxed beforehand in our DFT code's HSE06. The runs have the one k-point (¼, ¼, ¼). The electron leaves the cell, and the hole's periodic images are removed by this study's own solution of Komsa and Pasquarello's model, with the layers' calculated optical permittivities. That leaves a lone hole at its nearest interface, with the thick layer on each side going on for ever, and with any layer of under 8.5 Å between them as it is. No layer has free carriers. The defect has the lowest form that a search found near its site, from starts that were built by rule or proposed by learned potentials. It's named as it was built, and its bonds show what it became. Only a few of the added and near atoms have a hole. Most near ones were picked for a bond to an added atom or for the largest change of their potential in our DFT code, so they aren't typical. Each charge has the spin that a search for lower electronic states found in our DFT code, and keeps it with the hole. Of the charges that stayed at the defect, those given are up to three that HSE06 has lowest as the Fermi level crosses the gap of amorphous Si₃N₄, with the one at its top, and the neutral one of a bare O vacancy. None under −4 was tried, and those over +4 only for some impurities and added protons. The defect's own images are removed by that model too, with static permittivities, and its cell is lined up with the clean stack at the far atoms. The PAW files are H, N, O, Se_GW and Si_GW. VASP's warning from BRMIX comes once, as a charged cell's run starts from neutral atoms' densities, and is harmless there. Where mixing didn't settle, a run went on by direct minimisation, and any error from FEXCP is that first try's.", "known_errors": "Against measurements, this study's HSE06 values (r²SCAN's at metals) were off on average by 0.32 eV (28.4%) in 55 shifts of atoms at interfaces or defects (with the right sign in 50 of the 51 of 0.3 eV or more), 0.33 eV (12.1%) in 16 shifts between layers (with the right sign in 16 of the 16 of 0.3 eV or more) and 0.42 eV (42% of a typical shift of 1 eV) in 38 lines counted from another element's or from a metal's Fermi level. Our marks are 25% with nine right signs in ten for each of the first two groups, and 0.5 eV for the third. By those, the first misses. Without GeO₂'s values, whose miss led us to change Ge's PAW file, the first group was 0.29 eV (26.6%) off, and the first misses. 49 more measured values have no calculated one. A measured peak's assignment to a bonding is itself often inferred, and some were measured on another shell, as Ga's and Ge's 3d. Of the shifts in the first two groups, Si's 36 were 0.20 eV (10.8%) off. As a test of the frozen core, HSE06's shifts between gas molecules were set against all-electron ΔSCF in PySCF: Se 3d was, in one shift, 0.06 eV (2%) too small; N 1s was, on average over 5 shifts, 0.07 eV (2%) off; Si 2p was, on average over 5 shifts, 0.26 eV (12%) too large. In r²SCAN, a cell of twice the area moved six shifts in three clean stacks by up to 0.04 eV (4% of a shift of 1 eV), and a 4 × 4 mesh of k-points by up to 0.01. A shift between two layers includes this model's interface dipole. Its error can only be judged from the band offsets, which have the functional's own error too. In our DFT code's HSE06 its barrier for holes from amorphous Si₃N₄ into amorphous SiO₂, as a mean over its interfaces, is 0.28 eV (11%) under one laboratory's measurement. Over this study's defects the size checks average 0.02, 0.03 and 0.07 eV at charges 0, ±1 and ±2 (about 9, 3 and 6% of the initial-state changes), though far-reaching forms have none. At ±3 and ±4, where few have one, the correction for the defect's images averages 0.4 eV (25%). No higher charge has one, so those are the least sure. ", "notes": ["An unpaired electron splits the lines of the atoms that it lies on, and the values are of the mean.", "A hole and its periodic images can pull an empty level under the filled ones, and the lowest state then has electrons in that level, which sudden photoemission need not put there. Where that happened or was likely, or the run didn't settle, the value is instead that of the state which direct minimisation reaches from the ground state's orbitals, with no empty bands, of which VASP warns. That is so in r²SCAN and PBEsol for Se265 in charge +2.", "No value is given where it wasn't run, as r²SCAN's hole had drawn electrons into an empty level. That is so in HSE06 for Se265 in charge +1 and N56 in charge +1.", "No value is given where the hole pulls an empty level under the filled ones, and draws electrons into it, which sudden photoemission need not do. That is so in r²SCAN and PBEsol for Se265 in charge +1 and N56 in charge +1, and in PBEsol for Si150 in charge +1."], "conventions": "A shift is positive where the binding energy is higher, and counts from a layer's mean line in the clean stack: N 1s and Si 2p from that of the amorphous Si₃N₄. A mean line is that of the layer's regular inner atoms, with their mean initial state and the mean screening of up to three of them. A shift's initial-state part is that of the core's Kohn–Sham level in the ground state, and its final-state part is the rest, which comes from how the hole is screened. Each binding energy is calculated as a difference from the same line in a gas, and put on an absolute scale by the measured N 1s at 405.56 eV in NH₃ (as given in Huang, J. Chem. Theory Comput., 20, 7990, 2024) and Si 2p at 107.3 eV in SiH₄ (as given in Ozaki, arXiv:1607.05544, 2016). A shift uses no measured value. The valence edge of amorphous Si₃N₄ is its bulk's, at the layer's middle in the clean stack, in each functional's own bands, and a crystal's includes spin–orbit coupling. Its distance from this cell's last filled level is our DFT code's, with r²SCAN's for PBEsol. A measurement from the Fermi level is higher by that level's height over the edge. An IAO charge is an atom's charge in our DFT code's intrinsic atomic orbitals, in HSE06, without the hole. Atoms keep their numbers in the clean stack. A depth counts from the plane that divides two layers, which an interface's own atoms can lie on either side of. Both interfaces are Si₃N₄ under SiO₂. Added atoms follow the last. A change is an atom's binding energy with the defect, less its own in the clean stack. Places in Å count from the defect's centre, with z across the layers.", "mean_lines_of_the_clean_stack": [{"line": "Si 2p", "layer": "amorphous Si₃N₄", "inner_atoms": 32, "of_which_a_hole_counts_in_the_mean": 3, "shift_eV": "the zero", "Si 2p binding energy from the valence edge of amorphous Si₃N₄, eV": {"HSE06": 100.42, "r²SCAN": 100.98, "PBEsol": 101.09}, "standard_deviation_of_their_initial_state_shifts_in_PBEsol_eV": 0.3, "slope_of_the_layer's_initial_state_shifts_along_z_in_PBEsol_eV_per_nm": 0.0, "part of the line that is screening by the other layers, in the continuum model, eV": 0.04}, {"line": "N 1s", "layer": "amorphous Si₃N₄", "inner_atoms": 42, "of_which_a_hole_counts_in_the_mean": 3, "shift_eV": "the zero", "N 1s binding energy from the valence edge of amorphous Si₃N₄, eV": {"HSE06": 395.91, "r²SCAN": 396.47, "PBEsol": 396.85}, "standard_deviation_of_their_initial_state_shifts_in_PBEsol_eV": 0.38, "slope_of_the_layer's_initial_state_shifts_along_z_in_PBEsol_eV_per_nm": 0.0, "part of the line that is screening by the other layers, in the continuum model, eV": 0.05}, {"line": "Si 2p", "layer": "amorphous SiO₂", "inner_atoms": 17, "of_which_a_hole_counts_in_the_mean": 3, "shift_eV": {"HSE06": 1.57, "r²SCAN": 1.61, "PBEsol": 1.51}, "Si 2p binding energy from the valence edge of amorphous Si₃N₄, eV": {"HSE06": 101.99, "r²SCAN": 102.59, "PBEsol": 102.6}, "standard_deviation_of_their_initial_state_shifts_in_PBEsol_eV": 0.21, "slope_of_the_layer's_initial_state_shifts_along_z_in_PBEsol_eV_per_nm": 0.02, "part of the line that is screening by the other layers, in the continuum model, eV": -0.1}], "the_same_atoms_in_the_clean_stack": [{"atom": "N56", "place": "3.4 Å into the amorphous Si₃N₄ from interface 2", "bonds_angstrom": {"Si171": 1.747, "Si117": 1.763, "Si172": 1.781}, "bond_angles_degrees": [86, 86, 121], "iao_charge": -1.14, "N 1s shift, eV": {"HSE06": 0.0, "r²SCAN": 0.0, "PBEsol": 0.04}, "parts_of_PBEsol's_shift_eV": {"initial_state": -0.04, "final_state": 0.08}}, {"atom": "Si150", "place": "6.2 Å into the amorphous Si₃N₄ from interface 1", "bonds_angstrom": {"N74": 1.712, "N55": 1.759, "N21": 1.759, "N31": 1.791}, "iao_charge": 1.5, "Si 2p shift, eV": {"HSE06": 0.47, "r²SCAN": 0.46, "PBEsol": 0.44}, "parts_of_PBEsol's_shift_eV": {"initial_state": 0.39, "final_state": 0.05}}], "with_the_defect": [{"charge": "+2", "net_spin_moment_mu_B": 0, "Fermi levels at which our DFT code's HSE06 has it lowest of the charges that stayed at the defect, in eV over the valence edge of amorphous Si₃N₄ where that layer comes nearest, in a gap of 4.44 eV": [0.0, 0.32], "place": "5.3 Å into the amorphous Si₃N₄ from interface 2", "new_bonds_angstrom": {"N56–Se265": 1.92, "Si150–Se265": 2.72, "Si152–Se265": 2.34}, "atoms_with_a_hole": [{"atom": "Se265", "which": "added", "place": "5.3 Å into the amorphous Si₃N₄ from interface 2", "bonds_angstrom": {"N56": 1.925, "Si152": 2.343, "Si150": 2.724}, "bond_angles_degrees": [89, 90, 158], "iao_charge": 0.18, "Se 3d binding energy from the valence edge of amorphous Si₃N₄, less that of gaseous H₂Se from the vacuum, eV": {"HSE06": -6.76, "r²SCAN": -6.32, "PBEsol": -6.21}}, {"atom": "N56", "which": "bonded to the added Se", "place": "3.4 Å into the amorphous Si₃N₄ from interface 2", "bonds_angstrom": {"Si172": 1.847, "Si117": 1.852, "Si171": 1.866, "Se265": 1.925}, "iao_charge": -0.94, "N 1s shift, eV": {"HSE06": 2.41, "r²SCAN": 2.31, "PBEsol": 2.17}, "parts_of_PBEsol's_shift_eV": {"initial_state": 2.83, "final_state": -0.66}, "change_eV": {"HSE06": 2.41, "r²SCAN": 2.32, "PBEsol": 2.13}, "parts_of_PBEsol's_change_eV": {"initial_state": 2.87, "final_state": -0.74}}, {"atom": "Si150", "which": "bonded to the added Se", "place": "5.8 Å into the amorphous Si₃N₄ from interface 1", "bonds_angstrom": {"N55": 1.666, "N31": 1.698, "N21": 1.702, "Se265": 2.724}, "iao_charge": 1.42, "Si 2p shift, eV": {"HSE06": 2.02, "r²SCAN": 1.82, "PBEsol": 1.69}, "parts_of_PBEsol's_shift_eV": {"initial_state": 2.09, "final_state": -0.4}, "change_eV": {"HSE06": 1.55, "r²SCAN": 1.36, "PBEsol": 1.25}, "parts_of_PBEsol's_change_eV": {"initial_state": 1.7, "final_state": -0.45}}], "near_atoms_angstrom": {"Se265": [0.0, 0.0, 0.0], "N56": [0.16, -0.26, -1.9], "Si152": [1.95, 1.29, -0.04], "N21": [-0.85, 0.69, 2.34], "Si150": [0.37, -0.45, 2.66], "Si117": [1.13, 1.12, -2.66], "Si171": [-1.5, -0.67, -2.65], "N38": [2.51, 1.07, -1.67], "N1": [1.51, 2.85, -0.27], "N52": [-2.79, -1.31, 1.35], "N31": [-0.22, -2.04, 2.7], "H77": [2.73, -1.37, -1.49], "Si105": [-1.15, 2.48, 2.1], "N14": [-2.65, -1.55, -1.68], "N84": [3.04, 1.3, 1.24], "N43": [-2.08, 2.82, 0.7], "Si186": [-3.47, -0.96, -0.22]}, "PBEsol's initial-state changes of the near atoms' lines, with no hole, eV": {"N56 1s": 2.87, "Si152 2p": 1.37, "N21 1s": 2.13, "Si150 2p": 1.7, "Si117 2p": 1.18, "Si171 2p": 1.37, "N38 1s": 1.02, "N1 1s": 0.64, "N52 1s": 0.98, "N31 1s": 1.14, "Si105 2p": 1.05, "N14 1s": 0.99, "N84 1s": 1.32, "N43 1s": 0.83, "Si186 2p": 0.83}}, {"charge": "+1", "net_spin_moment_mu_B": 1, "hirshfeld_spins_in_dft's_HSE06": {"N56": 0.28, "Se265": 0.42}, "Fermi levels at which our DFT code's HSE06 has it lowest of the charges that stayed at the defect, in eV over the valence edge of amorphous Si₃N₄ where that layer comes nearest, in a gap of 4.44 eV": [0.33, 0.56], "place": "5.5 Å into the amorphous Si₃N₄ from interface 2", "new_bonds_angstrom": {"N56–Se265": 2.33, "Si150–Se265": 2.29, "Si152–Se265": 2.27}, "atoms_with_a_hole": [{"atom": "Se265", "which": "added", "place": "5.5 Å into the amorphous Si₃N₄ from interface 2", "bonds_angstrom": {"Si152": 2.266, "Si150": 2.285, "N56": 2.328}, "bond_angles_degrees": [85, 97, 144], "iao_charge": 0.0}, {"atom": "N56", "which": "bonded to the added Se", "place": "3.4 Å into the amorphous Si₃N₄ from interface 2", "bonds_angstrom": {"Si171": 1.788, "Si117": 1.789, "Si172": 1.82, "Se265": 2.328}, "iao_charge": -1.0}, {"atom": "Si150", "which": "bonded to the added Se", "place": "6.0 Å into the amorphous Si₃N₄ from interface 1", "bonds_angstrom": {"N21": 1.724, "N55": 1.73, "N31": 1.746, "Se265": 2.285}, "iao_charge": 1.31, "Si 2p shift, eV": {"HSE06": 0.96, "r²SCAN": 0.86}, "change_eV": {"HSE06": 0.49, "r²SCAN": 0.4}}], "near_atoms_angstrom": {"Se265": [0.0, 0.0, 0.0], "Si152": [1.25, 1.87, -0.22], "Si150": [-0.49, 0.24, 2.22], "N56": [-0.73, 0.47, -2.16], "H77": [1.93, -0.64, -1.69], "N76": [2.68, -0.89, -1.07], "N31": [-1.09, -1.38, 2.49], "N38": [1.71, 1.74, -1.91], "Si129": [2.46, -1.9, 0.25], "N60": [1.09, -2.82, 0.77], "N21": [-1.8, 1.36, 2.19], "N55": [1.06, 0.49, 2.95], "N84": [2.32, 2.01, 1.05], "Si117": [0.25, 1.81, -2.83], "N1": [0.61, 3.38, -0.45], "Si185": [0.13, -2.63, 2.26], "Si172": [-0.04, -0.55, -3.5]}, "PBEsol's initial-state changes of the near atoms' lines, with no hole, eV": {"Si152 2p": 0.87, "Si150 2p": 0.77, "N56 1s": 1.41, "N76 1s": 0.49, "N31 1s": 0.46, "N38 1s": 0.5, "Si129 2p": 0.49, "N60 1s": 0.46, "N21 1s": 0.66, "N55 1s": 1.0, "N84 1s": 0.78, "Si117 2p": 0.61, "N1 1s": 0.59, "Si185 2p": 0.5, "Si172 2p": 0.72}}, {"charge": "0", "net_spin_moment_mu_B": 0, "Fermi levels at which our DFT code's HSE06 has it lowest of the charges that stayed at the defect, in eV over the valence edge of amorphous Si₃N₄ where that layer comes nearest, in a gap of 4.44 eV": [0.57, 4.44], "place": "5.6 Å into the amorphous Si₃N₄ from interface 2", "new_bonds_angstrom": {"Si150–Se265": 2.19, "Si152–Se265": 2.23}, "atoms_with_a_hole": [{"atom": "Se265", "which": "added", "place": "5.6 Å into the amorphous Si₃N₄ from interface 2", "bonds_angstrom": {"Si150": 2.188, "Si152": 2.227}, "bond_angles_degrees": [98], "iao_charge": -0.24, "Se 3d binding energy from the valence edge of amorphous Si₃N₄, less that of gaseous H₂Se from the vacuum, eV": {"HSE06": -9.51, "r²SCAN": -8.95, "PBEsol": -8.62}}, {"atom": "N56", "which": "2.5 Å from the defect's centre", "place": "3.2 Å into the amorphous Si₃N₄ from interface 2", "bonds_angstrom": {"Si171": 1.718, "Si117": 1.725, "Si172": 1.743}, "bond_angles_degrees": [88, 89, 127], "iao_charge": -1.17, "N 1s shift, eV": {"HSE06": -0.5, "r²SCAN": -0.52, "PBEsol": -0.42}, "parts_of_PBEsol's_shift_eV": {"initial_state": -0.49, "final_state": 0.07}, "change_eV": {"HSE06": -0.5, "r²SCAN": -0.51, "PBEsol": -0.46}, "parts_of_PBEsol's_change_eV": {"initial_state": -0.45, "final_state": -0.01}}, {"atom": "Si150", "which": "bonded to the added Se", "place": "6.0 Å into the amorphous Si₃N₄ from interface 1", "bonds_angstrom": {"N55": 1.739, "N21": 1.752, "N31": 1.771, "Se265": 2.188}, "iao_charge": 1.26, "Si 2p shift, eV": {"HSE06": 0.15, "r²SCAN": 0.12, "PBEsol": 0.12}, "parts_of_PBEsol's_shift_eV": {"initial_state": 0.38, "final_state": -0.26}, "change_eV": {"HSE06": -0.32, "r²SCAN": -0.35, "PBEsol": -0.32}, "parts_of_PBEsol's_change_eV": {"initial_state": -0.01, "final_state": -0.31}}], "near_atoms_angstrom": {"Se265": [0.0, 0.0, 0.0], "Si150": [-0.34, 0.22, 2.15], "Si152": [1.27, 1.81, -0.29], "N56": [-0.62, 0.41, -2.44], "H77": [2.02, -0.44, -1.65], "N31": [-0.99, -1.4, 2.44], "N21": [-1.69, 1.34, 2.16], "Si129": [2.51, -1.87, 0.16], "N60": [1.17, -2.85, 0.69], "N76": [2.77, -0.94, -1.2], "N38": [1.77, 1.69, -1.99], "N55": [1.17, 0.5, 2.97], "N84": [2.37, 1.98, 0.98], "Si185": [0.23, -2.64, 2.18], "Si117": [0.35, 1.73, -2.98], "N1": [0.71, 3.36, -0.54], "N63": [2.97, -1.35, 1.71]}, "PBEsol's initial-state changes of the near atoms' lines, with no hole, eV": {"Si150 2p": -0.01, "Si152 2p": 0.28, "N56 1s": -0.45, "N31 1s": -0.05, "N21 1s": 0.09, "Si129 2p": 0.15, "N60 1s": 0.01, "N76 1s": 0.02, "N38 1s": 0.0, "N55 1s": 0.14, "N84 1s": 0.26, "Si185 2p": 0.1, "Si117 2p": -0.12, "N1 1s": 0.05, "N63 1s": 0.05}}], "agreement_of_the_functionals_on_the_changes": {"margin": 0.1, "all methods": {"on_each_atom's_sign": {"agree": 5, "disagree": 0}, "on_each_pair's_order": {"agree": 10, "disagree": 0}}, "r²SCAN against HSE06": {"on_each_atom's_sign": {"agree": 5, "disagree": 0}, "on_each_pair's_order": {"agree": 10, "disagree": 0}, "mean_difference": -0.082, "mean_absolute_difference_as_percent_of_the_mean_size": 7.8, "mean_absolute_difference_in_changes_between_atoms_as_percent_of_their_mean_size": 5.5}, "PBEsol against HSE06": {"on_each_atom's_sign": {"agree": 4, "disagree": 0}, "on_each_pair's_order": {"agree": 6, "disagree": 0}, "mean_difference": -0.135, "mean_absolute_difference_as_percent_of_the_mean_size": 13.0, "mean_absolute_difference_in_changes_between_atoms_as_percent_of_their_mean_size": 12.3}}, "median minutes for one hole on 32 CPUs, with each functional starting from the last one's orbitals": {"PBEsol": 3.2, "r²SCAN": 4.0, "HSE06": 16.4}, "run_times": ["single points of the ground state in VASP, in PBEsol, then r²SCAN, then HSE06, 4 runs (263 to 264 atoms): 1,316 to 3,114 s each on 32 vCPUs (AMD EPYC, Intel Xeon).", "single points with a core hole in VASP, in PBEsol, then r²SCAN, then HSE06, 18 runs (263 to 264 atoms): 1,031 to 4,000 s each on 32 vCPUs (AMD EPYC, Intel Xeon).", "single points with a core hole in VASP, in PBEsol, then r²SCAN, 4 runs (263 atoms): 435 to 1,878 s each on 32 vCPUs (AMD EPYC, Intel Xeon).", "single points with a core hole and no empty bands in VASP, from PBEsol's ground state, in PBEsol, then r²SCAN (263 atoms): 786 s on 32 vCPUs (AMD EPYC)."]}